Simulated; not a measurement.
{"property": "XPS core-level shifts at a defect", "host": "Hf₀.₅Zr₀.₅O₂ in hafnia's polar orthorhombic form, with Hf and Zr in alternate (001) planes", "formula": "HfZrO4", "space_group": "Pc", "defect": "F on a site of O next to Sr on a site of Hf", "symbol": "F_O–Sr_Hf(-1)", "charge": -1, "series": ["Core-level shifts of Sr in Hf₀.₅Zr₀.₅O₂ in hafnia's polar orthorhombic form, with Hf and Zr in alternate (001) planes", "Core-level shifts of F in Hf₀.₅Zr₀.₅O₂ in hafnia's polar orthorhombic form, with Hf and Zr in alternate (001) planes", "Core-level shifts of the host's atoms around a guest on a site of O next to Sr on a site of Hf in Hf₀.₅Zr₀.₅O₂ in hafnia's polar orthorhombic form, with Hf and Zr in alternate (001) planes"], "method": "Every value is calculated by DFT, and not measured, in the plane-wave PAW program VASP 6.6.1. The cell has 144 sites, on a lattice from r²SCAN in our DFT code, with one mean-value k-point, a cutoff of 410 eV and the PAW files F, Hf_sv_GW, O, Sr_sv and Zr_sv. The start is the lowest state of this charge in an earlier search of many sites, shapes and spins, in r²SCAN and HSE06. Its relaxation is in the meta-GGA r²SCAN, as a closed shell. That state's bonds, charges and core levels are used to choose at most three atoms, within 5.5 Å of the defect. On that structure, r²SCAN, the screened hybrid HSE06 and the GGA PBEsol give each one's binding energy as the difference of two total energies (ΔSCF), without and with a whole core hole. Its electron leaves the cell, the valence electrons relax, and the atoms and the other core electrons are held. The hole has no spin, and there is no spin–orbit coupling. Such an energy holds a constant of the PAW file, so only its shift is given, from a reference in the same supercell. Our own code aligns each cell with the perfect one by its far atoms' core levels, and takes out the potential of a charged defect's images, as Kumagai and Oba's point charges (Phys. Rev. B 89, 195205) in the crystal's calculated static permittivity. Bader charges are from critic2, with the smooth valence density summed in the whole density's basins, so they can differ from all-electron ones. The warm-ups start from neutral atoms' density, which in a charged cell draws a harmless warning from VASP's mixer (BRMIX).", "definitions": "A positive shift is to a higher binding energy. It's that between two peaks of one sample, with one Fermi level, in the limit of few defects. A defect that moves the Fermi level also moves all the peaks together, which isn't counted. A charged defect's own potential is counted, with no screening by free carriers or by a nearby defect of the other sign. The initial-state part is from the Kohn–Sham core level in the ground state, and the screening part is the rest, which is negative where the electrons screen the hole better than at the reference. The final state is the one that an SCF with a closed shell reached, and there are no satellites, widths or intensities. Few atoms lie beside a dilute defect, so a shift doesn't show that its peak could be seen. A small v is a vacancy.", "lab_check": "This method missed its lab check, whose mark was a mean miss of 25%. On 36 shifts of a host's atom with one or two known bonds changed, r²SCAN's mean miss was 0.63 eV, or 56% of the measured shifts' mean size (59% in HSE06 and 52% in PBEsol). Of the 34 that were measured at 0.3 eV or more, it gave 33 the right sign and 1 almost no shift, but it gave the smaller shift of Si–H in silicon the wrong sign. All are lines of O, C, Si, Ge or As, so no metal's line was checked, and none was measured at a lone defect in a bulk crystal. They are of the same bond at a surface, at an interface or in a film, where its strain, screening and charge differ. Our shift was too large in 13 of the 14 where our defect was charged (mostly O–H), and too small in 15 of the 22 where it was neutral. On 6 shifts between two forms of a guest, mostly in heavily doped or implanted samples, r²SCAN's mean miss was 2.55 eV (89%), with every sign right. Most of that miss is from two shifts in SiO₂ between forms of opposite charge, which it made about 2.5 times too large.", "known_error": "In our tests in r²SCAN, a cell about twice as large moved 35 shifts at 16 charged defects by a mean 0.02 eV (1.5% of their mean size) and at most 0.08, and 12 shifts at 6 neutral ones by a mean 0.04 eV (6%) and at most 0.15, at a deep defect in silicon. A cutoff of 600 eV with harder PAW files for the light elements moved 20 shifts by a mean 0.01 eV (0.7%). Like atoms' core levels in the perfect cells differ by up to 0.04 eV, and mostly by under 0.01, so a shift of under 0.1 eV means little. Searching 61 defects again, with three times the random moves, found a lower state at 7 of their 183 stable charges (4%).", "lines": [{"line": "Sr 3d", "atom": "Sr1", "which": "the defect's own Sr", "neighbours_in_r²SCAN": "1 F at 2.26 Å and 7 O at 2.31 to 3.08 Å", "Bader_charge_in_r²SCAN_e": 1.6, "against": "the line of Sr_Hf(-2) in the same crystal", "shift_eV": {"r²SCAN": 0.43, "HSE06": 0.45, "PBEsol": 0.41}, "agreement_between_methods": "The three methods agree on the sign. They span 0.04 eV, or 9% of their mean size.", "parts_in_r²SCAN_eV": {"initial_state": 0.38, "screening": 0.05}, "alignment_and_images_included_in_r²SCAN_eV": 0.14, "reference_sites_in_r²SCAN": [{"neighbours": "8 O at 2.26 to 3.09 Å", "Bader_charge_e": 1.58}]}, {"line": "F 1s", "atom": "F2", "which": "the defect's own F", "neighbours_in_r²SCAN": "1 Hf at 2.15 Å, 1 Zr at 2.15 Å, 1 Sr at 2.26 Å and 5 O at 2.35 to 2.77 Å", "Bader_charge_in_r²SCAN_e": -0.81, "against": "the line of F_O(+1) in the same crystal", "shift_eV": {"r²SCAN": -0.47, "HSE06": -0.47, "PBEsol": -0.43}, "agreement_between_methods": "The three methods agree on the sign. They span 0.04 eV, or 9% of their mean size.", "parts_in_r²SCAN_eV": {"initial_state": -0.61, "screening": 0.14}, "alignment_and_images_included_in_r²SCAN_eV": -0.33, "reference_sites_in_r²SCAN": [{"neighbours": "2 Hf at 2.14 to 2.28 Å, 1 Zr at 2.32 Å and 5 O at 2.49 to 2.73 Å", "Bader_charge_e": -0.81}]}, {"line": "Zr 3d", "atom": "Zr3", "which": "the Zr whose bonds the defect changes most, or one of several such, which is on or near a site of its own, 2.1 Å from the nearest part of the defect", "neighbours_in_r²SCAN": "6 O at 2.03 to 2.32 Å and 1 F at 2.15 Å", "Bader_charge_in_r²SCAN_e": 2.67, "against": "the line of Zr in the perfect crystal", "shift_eV": {"r²SCAN": 0.0, "HSE06": 0.02, "PBEsol": 0.0}, "agreement_between_methods": "The three methods agree that it's within 0.1 eV of zero. They span 0.02 eV.", "parts_in_r²SCAN_eV": {"initial_state": -0.03, "screening": 0.03}, "alignment_and_images_included_in_r²SCAN_eV": -0.18, "reference_sites_in_r²SCAN": [{"neighbours": "7 O at 2.04 to 2.26 Å", "Bader_charge_e": 2.67}]}], "structure_in_r²SCAN": {"shape": "One Sr lies on a 7-fold site of Hf, with 1 F at 2.26 Å and 7 O at 2.31 to 3.08 Å. One F lies on a 3-fold site of O, with 1 Hf at 2.15 Å, 1 Zr at 2.15 Å, 1 Sr at 2.26 Å and 5 O at 2.35 to 2.77 Å. Those two atoms are 2.26 Å apart. The site of O that holds F is of kind 3 of 4, which has 2 Hf at 2.04 to 2.13 Å and 1 Zr at 2.17 Å in the perfect crystal.", "largest_force_eV_per_Å": 0.03, "triplet_above_the_closed_shell_at_this_structure_and_k_point_eV": 4.61, "nearest_and_most_shifted_atoms": {"columns": "atom, x, y and z (Å from the defect's middle), Bader charge (e), and initial-state shift (eV; F 1s, Hf 4f, O 1s, Sr 3d and Zr 3d) from its own site in the perfect crystal, or for one of the defect's own atoms from its reference", "rows": ["Sr1 0.452 -0.939 0.433 +1.60 +0.38", "F2 -0.452 0.940 -0.433 -0.81 -0.61", "Zr3 0.199 1.822 -2.278 +2.67 -0.03", "Hf4 -2.226 1.836 0.397 +2.66 +0.08", "O5 -1.034 -2.085 1.778 -1.32 -0.57", "O6 -1.113 3.149 -0.893 -1.34 -0.16", "O7 2.354 0.170 -0.477 -1.31 -0.56", "O8 1.078 0.062 2.543 -1.30 -0.52", "O9 1.822 -2.423 1.770 -1.33 -0.51", "O10 1.708 -2.478 -0.961 -1.35 -0.63", "O11 -1.209 -2.070 -0.955 -1.33 -0.40", "O12 -2.981 0.084 -0.332 -1.33 -0.05", "O13 -1.601 0.773 -2.860 -1.33 -0.13", "O14 1.504 2.749 -0.896 -1.34 -0.10", "O15 -1.558 0.704 2.095 -1.34 -0.05", "O16 1.004 0.061 -2.885 -1.32 -0.13", "Zr17 0.146 1.747 2.959 +2.65 -0.34", "Hf18 3.154 1.747 0.375 +2.63 -0.33"]}, "references": {"F_O(+1)": "One F lies on a 3-fold site of O, with 2 Hf at 2.14 to 2.28 Å, 1 Zr at 2.32 Å and 5 O at 2.49 to 2.73 Å. The site of O that holds F is of kind 3 of 4, which has 2 Hf at 2.04 to 2.13 Å and 1 Zr at 2.17 Å in the perfect crystal.", "Sr_Hf(-2)": "One Sr lies on a 7-fold site of Hf, with 8 O at 2.26 to 3.09 Å."}, "primitive_cell_Å": ["0.0000 5.0511 0.0000", "-0.0077 0.0000 5.0781", "5.2654 0.0000 -0.0080"], "supercell_matrix": [[-2, 1, -1], [1, -2, -1], [-1, -2, 1]], "nearest_image_Å": 12.5}, "run_times": ["r²SCAN relaxation in VASP, with core levels and a triplet's single point, 3 runs (144 atoms): 876 to 1,385 s each on 16 vCPUs (AMD EPYC, Intel Xeon).", "r²SCAN relaxation of the perfect cell in VASP, with core levels (144 atoms): 748 s on 16 vCPUs (AMD EPYC).", "r²SCAN single point in VASP, and its Bader charges in critic2, 4 runs (144 atoms): 196 to 282 s each on 16 vCPUs (AMD EPYC, Intel Xeon).", "r²SCAN single points without a core hole and with each, in VASP, from a semilocal warm-up, 5 runs (144 atoms): 310 to 1,071 s each on 16 vCPUs (AMD EPYC, Intel Xeon).", "HSE06 single point without a core hole, in VASP, from a semilocal warm-up, 4 runs (144 atoms): 1,034 to 1,634 s each on 16 vCPUs (AMD EPYC, Intel Xeon).", "HSE06 single point with a core hole, in VASP, from a semilocal warm-up, 10 runs (144 atoms): 953 to 1,913 s each on 16 vCPUs (AMD EPYC, Intel Xeon).", "PBEsol single points without a core hole and with each, in VASP, from a semilocal warm-up, 5 runs (144 atoms): 162 to 577 s each on 16 vCPUs (AMD EPYC, Intel Xeon).", "PBEsol single point without a core hole, in VASP, from a semilocal warm-up (144 atoms): 122 s on 16 vCPUs (AMD EPYC)."]}